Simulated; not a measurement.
{"formula": "AgInP2Se6", "space_group": "P-31c", "property": "one free layer's structure and bands, and the energy to peel it off the crystal", "method": {"name": "r²SCAN+rVV10, with HSE06 for the gap that is marked so", "program": "dft", "known_error": "In our tests its exfoliation energies lay within the wide scatter of measurements for three crystals and 35% under the one measurement for a fourth, the gaps of 11 monolayers were on average a fifth narrower than tunnelling spectra give on a substrate (which itself narrows them), and the ionisation energies of three dichalcogenides were within 0.15 eV of the usual values on a substrate, so that with the narrow gaps their affinities came out 0.4 to 0.6 eV too large, while wide-gap BN's ionisation energy was 1.5 eV too small. Those tests were all without HSE06."}, "notes": ["The layer's values leave out spin–orbit coupling.", "The shortest contact between the crystal's layers is Se–Se.", "The layer was relaxed with about 14 Å of vacuum between its images, keeping its symmetry, and wasn't tested for distortions or unstable vibrations. Its cell is converged to about 0.3% by its stress, with any steps made between relaxations in fixed cells.", "The space group and the ground state are the bulk crystal's, as are the sizes of the errors in the later notes, though their warnings about the method hold for the layer too.", "The remaining notes are on the crystal's structure and ground state.", "r²SCAN+rVV10 puts Cu's and Ag's filled d levels too high, so such a compound's gap is typically 0.6 to 1.1 eV too narrow, and can close."], "caution": "Some of these results are doubtful; see the notes after them.", "structure": {"free_layer": {"layer_group_in_its_standard_setting": "p312", "cell": {"a": 6.492, "b": 6.492, "gamma": 120.0}, "columns": ["element", "x", "y", "height_Å"], "atoms": [["Ag", 0.6667, 0.3333, 0.0], ["In", 0.0, 0.0, 0.0], ["P", 0.3333, 0.6667, -1.131], ["P", 0.3333, 0.6667, 1.131], ["Se", 0.0167, 0.6796, -1.764], ["Se", 0.3204, 0.3371, -1.764], ["Se", 0.6629, 0.9833, -1.764], ["Se", 0.0167, 0.3371, 1.764], ["Se", 0.3204, 0.9833, 1.764], ["Se", 0.6629, 0.6796, 1.764]], "relaxed_in": "r²SCAN+rVV10"}, "bulk_crystal": {"cell": {"a": 6.492, "c": 13.416}, "sites": [["Ag", "2c", "1/3", "2/3", 0.25], ["In", "2a", 0, 0, 0.25], ["P", "4f", "1/3", "2/3", 0.6656], ["Se", "12i", 0.0159, 0.3373, 0.6183]], "relaxed_in": "r²SCAN+rVV10", "starting_structure": "a measured one from the Crystallography Open Database"}}, "values": {"exfoliation_energy_meV_per_Å2": 17.2, "exfoliation_energy_meV_per_atom": 63, "layer_band_gap_eV": 1.33, "layer_gap_is_direct": false, "layer_least_direct_gap_eV": 1.54, "layer_valence_top_at": "K", "layer_conduction_bottom_at": "Γ", "layer_band_gap_hse06_eV": 1.87, "layer_ionisation_energy_eV": 5.61, "layer_electron_affinity_eV": 4.28, "layer_magnetic_order": "none", "layer_thickness_between_outermost_nuclei_Å": 3.53, "layer_strain_when_freed_percent": 0.0, "layer_spacing_in_the_crystal_Å": 6.71, "shortest_contact_between_layers_Å": 3.83}, "ground_state": {"method": "r²SCAN+rVV10", "program": "dft", "energy_above_hull_meV_per_atom": 0, "magnetic_order": "none"}, "notes_on_the_results": {"notes": ["Where the edges lie is less sure than the gap, since other valleys may come close.", "In HSE06, by the DFT code, at the same positions and without spin–orbit coupling, the layer's gap is 1.87 eV, indirect by 0.23 eV. The crystal's gap in HSE06 is 1.45 eV."]}, "run_times": {"this_property": ["r²SCAN+rVV10 single point, 3 runs: from 12 s (10 atoms, 25 k-points, cell with vacuum) to 18 s (20 atoms, 75 k-points) on 4 vCPUs (AMD EPYC), summing to 43 s.", "r²SCAN+rVV10 single point, 8 runs (20 atoms, 75 k-points): 9 to 20 s each on 16 vCPUs (AMD EPYC), summing to 2.0 min.", "r²SCAN+rVV10 relaxation in a fixed cell (10 atoms, 25 k-points, cell with vacuum, 5 steps): 9 s on 16 vCPUs (AMD EPYC).", "r²SCAN+rVV10 relaxation in a fixed cell (10 atoms, 25 k-points, cell with vacuum, 5 steps): 24 s on 4 vCPUs (AMD EPYC).", "r²SCAN+rVV10 single point with band energies, 2 runs (10 atoms, 16 k-points, cell with vacuum): 24 s (bands at 17 k-points) and 27 s (bands at 18 k-points) on 4 vCPUs (AMD EPYC).", "HSE06 single point with band energies, 2 runs (48 k-points): 50 s (20 atoms, bands at 2 k-points) and 58 s (10 atoms, bands at 4 k-points) on 32 vCPUs (AMD EPYC).", "Together these used 1.7 vCPU-hours."]}}